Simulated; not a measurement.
{"material": "HfPdGa", "space_group": "P-62c (190)", "method": "Plane-wave PAW DFT in our DFT code, on a perfect, fully ordered crystal, which may really be disordered, or stable only at another pressure or temperature. The main method, r²SCAN, relaxed it at 0 K within its space group, and searched its primitive cell for a lower electronic or magnetic state. Its Fermi surface is in r²SCAN, PBEsol, LAK (the meta-GGA of Lebeda, Aschebrock and Kümmel), HSE06 and r²SCAN with spin–orbit coupling, all from that structure and any moments, with no further search. Spin–orbit coupling is left out unless it's named. The interpolated bands were cut into sheets at a row of energies, for a thermal mean at 295 K, and Chambers's formula was summed over the electrons' semiclassical orbits on them, without magnetic breakdown. Except in any section on phonons, the scattering isn't calculated. Every state is assumed to have either the same mean free path λ or the same relaxation time, whose size then cancels from the weak-field Hall coefficient. In r²SCAN, PBEsol, LAK and r²SCAN with spin–orbit coupling the sheets are the program's coarser ones, since the run with the usual ones failed. The Hall tensors for assumed scattering in r²SCAN, PBEsol, LAK and r²SCAN with spin–orbit coupling, at 295 K, and any bands' parts of them, come instead from further runs, in which our own code summed the weak-field limit of Chambers's formula over the sheets' triangles, with no orbits. Those sheets were cut at the usual accuracy.", "definitions": "The Hall tensor R is that of E = (R B) × J, and is negative for electrons. Its mean is a third of its trace. The Hall density is 1/|eR|, from that mean, and counts the carriers only for a single round pocket. ρλ is the resistivity times an equal path, and its mean is that of the mean conductivity. The Hall mobility is the size of the mean R over the mean resistivity, so in an anisotropic metal it mixes directions. It's left out where the anisotropy is extreme, or puts it above the mobility for every choice of axes. The ballistic conductance is per area of the named plane. x lies along a, y in the plane of a and b, and z at right angles to both.", "tests": "Our tests, as shares of a Hall tensor's largest component (or of 0.5e-10 m³/C, if that is more), for assumed scattering: in the main method, finer meshes and sheets moved about 4,000 metals' tensors at 0 K by a median 0.3%, about one in 100 by over 10%, and the worst by 56%. Our own sum over the triangles stands in for the orbits where the usual sheets failed, where ρλ differs over tenfold between directions, or where the tensors at 0 and 295 K lie very far apart. In PBEsol, VASP with BoltzTraP2 repeated 131 cells of up to 8 atoms within a median 2.5% for equal paths and 5% for equal times, though a tenth were over about 20% off, and the worst 73%. The finer settings moved the mean transverse magnetoresistance at 100 T nm by a median 0.3% of itself and up to 20%, where it's over 0.001%. HSE06's k-mesh is twice as coarse as the others', and neither it nor the phonons' meshes were tested.", "lab_check": "Our Hall coefficients missed their lab check, which was fixed beforehand for equal paths. In 15 nonmagnetic compounds at room temperature, two of them silicides and none an aluminide, the main method's differed from the measured ones by a median 59%, with one sign wrong, and 5 of 14 elements' signs were wrong too. For equal times the compounds' differed by 57%, with no sign wrong. With the phonons' own scattering they differed by 39%, with no sign wrong, in the 14 that gave a value. Most of the measurements are of films or were read off figures, and three doubtful ones were left out. Other studies of three of our worst misses, which we looked for only afterwards, differ from those used by up to tenfold and lie nearer to ours, so these figures may overstate our errors up to twofold.", "doubts": ["Some of these results are doubtful; see the notes after them."], "with_the_phonons'_scattering": "Its phonons weren't calculated, so its stability is unchecked too.", "Hall_coefficient_at_295_K_for_assumed_scattering_1e-10_m3_C": {"r²SCAN": {"equal_mean_free_paths": {"field along a": -3.15, "field along c": -21.3, "mean": -9.19}, "equal_relaxation_times": {"field along a": -13.2, "field along c": -10.1, "mean": -12.1}}, "PBEsol": {"equal_mean_free_paths": {"field along a": -5.15, "field along c": -16.7, "mean": -9.01}, "equal_relaxation_times": {"field along a": -13.5, "field along c": -7.39, "mean": -11.5}}, "LAK": {"equal_mean_free_paths": {"field along a": -1.56, "field along c": -15.7, "mean": -6.27}, "equal_relaxation_times": {"field along a": -12.2, "field along c": -2.65, "mean": -9.02}}, "HSE06": {"equal_mean_free_paths": {"field along a": -2.92, "field along c": -39.0, "mean": -14.9}, "equal_relaxation_times": {"field along a": -17.0, "field along c": -28.4, "mean": -20.8}}, "r²SCAN with spin–orbit coupling": {"equal_mean_free_paths": {"field along a": -2.83, "field along c": -13.1, "mean": -6.25}, "equal_relaxation_times": {"field along a": -13.2, "field along c": -11.2, "mean": -12.5}}}, "its_mean_for_equal_paths": {"sign": "All 5 methods with a value have it negative, though they share that assumption.", "range_across_methods_1e-10_m3_C": 8.65, "as_percent_of_their_mean_size": 95.0}, "from_that_mean": {"r²SCAN": {"sign": "as of electrons", "Hall_density_1e22_per_cm3": 0.679, "Hall_density_per_atom": 0.116}, "PBEsol": {"sign": "as of electrons", "Hall_density_1e22_per_cm3": 0.693, "Hall_density_per_atom": 0.118, "Hall_mobility_for_each_nm_of_path_cm2_V_s": 2.3}, "LAK": {"sign": "as of electrons", "Hall_density_1e22_per_cm3": 0.996, "Hall_density_per_atom": 0.17, "Hall_mobility_for_each_nm_of_path_cm2_V_s": 1.56}, "HSE06": {"sign": "as of electrons", "Hall_density_1e22_per_cm3": 0.418, "Hall_density_per_atom": 0.0712, "Hall_mobility_for_each_nm_of_path_cm2_V_s": 3.3}, "r²SCAN with spin–orbit coupling": {"sign": "as of electrons", "Hall_density_1e22_per_cm3": 0.999, "Hall_density_per_atom": 0.17, "Hall_mobility_for_each_nm_of_path_cm2_V_s": 1.52}}, "by_band_in_r²SCAN_for_equal_paths": {"about": "The bands near the Fermi level, upwards in energy, but for those with next to no part. Two that a screw axis sticks together on a face of the zone count as one.", "bands": [{"percent_of_the_conductivity": 0.3, "part_of_the_mean_Hall_coefficient_1e-10_m3_C": 0.784}, {"percent_of_the_conductivity": 1.2, "part_of_the_mean_Hall_coefficient_1e-10_m3_C": 3.85}, {"percent_of_the_conductivity": 42.8, "part_of_the_mean_Hall_coefficient_1e-10_m3_C": 6.73}, {"percent_of_the_conductivity": 55.7, "part_of_the_mean_Hall_coefficient_1e-10_m3_C": -20.6}]}, "magnetoresistance": {"about": "The rise of the resistivity in a field, in % and to no finer than 0.001, for equal paths. It depends only on the field times the path. A mean is over fields and currents along x, y and z. These values have no lab check.", "transverse_mean": {"r²SCAN": {"100 T nm": 2.1, "1000 T nm": 55.0}, "PBEsol": {"100 T nm": 2.2, "1000 T nm": 57.0}, "LAK": {"100 T nm": 2.1, "1000 T nm": 55.0}, "HSE06": {"100 T nm": 2.1, "1000 T nm": 51.0}, "r²SCAN with spin–orbit coupling": {"100 T nm": 2.5, "1000 T nm": 63.0}}, "longitudinal_mean": {"r²SCAN": {"100 T nm": 1.1, "1000 T nm": 28.0}, "PBEsol": {"100 T nm": 1.1, "1000 T nm": 28.0}, "LAK": {"100 T nm": 1.0, "1000 T nm": 26.0}, "HSE06": {"100 T nm": 1.1, "1000 T nm": 27.0}, "r²SCAN with spin–orbit coupling": {"100 T nm": 1.2, "1000 T nm": 29.0}}, "in_r²SCAN_at_100_T_nm": {"field along x": {"current along x": 1.5, "current along y": 3.1, "current along z": 2.1}, "field along y": {"current along x": 3.1, "current along y": 1.5, "current along z": 2.2}, "field along z": {"current along x": 1.2, "current along y": 1.2, "current along z": 0.15}}}, "Fermi_surface": {"r²SCAN": {"rho_lambda_1e-16_ohm_m2": {"along a": 104.0, "along c": 18.0, "mean": 40.1}, "mean_speed_1e5_m_s": 2.74, "ballistic_conductance_1e15_S_m2": {"(0001)": 0.311, "(10-10)": 0.0976, "(11-20)": 0.101, "(10-11)": 0.221}}, "PBEsol": {"rho_lambda_1e-16_ohm_m2": {"along a": 104.0, "along c": 17.4, "mean": 39.1}, "mean_speed_1e5_m_s": 2.54, "ballistic_conductance_1e15_S_m2": {"(0001)": 0.32, "(10-10)": 0.1, "(11-20)": 0.104, "(10-11)": 0.227}}, "LAK": {"rho_lambda_1e-16_ohm_m2": {"along a": 101.0, "along c": 18.2, "mean": 40.2}, "mean_speed_1e5_m_s": 2.82, "ballistic_conductance_1e15_S_m2": {"(0001)": 0.308, "(10-10)": 0.0987, "(11-20)": 0.102, "(10-11)": 0.22}}, "HSE06": {"rho_lambda_1e-16_ohm_m2": {"along a": 107.0, "along c": 21.1, "mean": 45.3}, "mean_speed_1e5_m_s": 3.14, "ballistic_conductance_1e15_S_m2": {"(0001)": 0.268, "(10-10)": 0.0905, "(11-20)": 0.0933, "(10-11)": 0.194}}, "r²SCAN with spin–orbit coupling": {"rho_lambda_1e-16_ohm_m2": {"along a": 99.8, "along c": 18.8, "mean": 41.0}, "mean_speed_1e5_m_s": 2.68, "ballistic_conductance_1e15_S_m2": {"(0001)": 0.3, "(10-10)": 0.0996, "(11-20)": 0.102, "(10-11)": 0.214}}}, "at_0_K": {"Hall_coefficient_1e-10_m3_C": {"r²SCAN": {"equal_mean_free_paths": {"field along a": -2.55, "field along c": -42.2, "mean": -15.7}, "equal_relaxation_times": {"field along a": -13.9, "field along c": -30.3, "mean": -19.3}}, "LAK": {"equal_mean_free_paths": {"field along a": -2.14, "field along c": -18.7, "mean": -7.67}, "equal_relaxation_times": {"field along a": -12.7, "field along c": -18.2, "mean": -14.5}}, "HSE06": {"equal_mean_free_paths": {"field along a": -2.23, "field along c": -51.0, "mean": -18.5}, "equal_relaxation_times": {"field along a": -16.1, "field along c": -37.1, "mean": -23.1}}, "r²SCAN with spin–orbit coupling": {"equal_mean_free_paths": {"field along a": -2.54, "field along c": -20.0, "mean": -8.37}, "equal_relaxation_times": {"field along a": -12.6, "field along c": -17.2, "mean": -14.2}}}, "largest_change_of_a_component_with_finer_meshes_and_sheets_in_r²SCAN": {"equal_mean_free_paths": {"1e-10_m3_C": 0.083, "percent_of_the_largest_component": 0.2}, "equal_relaxation_times": {"1e-10_m3_C": 0.032, "percent_of_the_largest_component": 0.1}}}, "copper_calculated_likewise": {"Hall_coefficient_at_295_K_1e-10_m3_C": {"with_the_phonons'_scattering": {"r²SCAN": -0.399, "PBEsol": -0.389, "RPBE": -0.477}, "equal_mean_free_paths": {"r²SCAN": -0.357, "PBEsol": -0.358, "LAK": -0.35, "HSE06": -0.375}, "equal_relaxation_times": {"r²SCAN": -0.452, "PBEsol": -0.453, "LAK": -0.444, "HSE06": -0.472}}, "transverse_magnetoresistance_at_100_T_nm_percent": {"r²SCAN": 0.027, "PBEsol": 0.027, "LAK": 0.027, "HSE06": 0.028}}, "structure_in_r²SCAN": {"conventional_cell": {"lengths_A": [7.152, 7.152, 6.9228], "angles_deg": [90.0, 90.0, 120.0]}, "primitive_vectors_A": [[7.152, 0.0, 0.0], [-3.576, 6.1938, 0.0], [0.0, 0.0, 6.9228]], "fractional_sites": [["Hf", 0.0218, 0.4092, 0.25], ["Hf", 0.5908, 0.6126, 0.25], ["Hf", 0.3874, 0.9782, 0.25], ["Hf", 0.4092, 0.0218, 0.75], ["Hf", 0.6126, 0.5908, 0.75], ["Hf", 0.9782, 0.3874, 0.75], ["Pd", 0.0, 0.0, 0.25], ["Pd", 0.0, 0.0, 0.75], ["Pd", 0.3333, 0.6667, 0.5321], ["Pd", 0.3333, 0.6667, 0.9679], ["Pd", 0.6667, 0.3333, 0.4679], ["Pd", 0.6667, 0.3333, 0.0321], ["Ga", 0.7313, 0.0, 0.0], ["Ga", 0.0, 0.7313, 0.0], ["Ga", 0.2687, 0.2687, 0.0], ["Ga", 0.7313, 0.0, 0.5], ["Ga", 0.0, 0.7313, 0.5], ["Ga", 0.2687, 0.2687, 0.5]]}, "notes_on_the_results": {"doubts": ["In HSE06 the program warned of a possible lower state, with a gap or unpaired spins, though true metals can get that warning too. None was searched for.", "In r²SCAN its ρλ differs 5.8-fold between directions, so a polycrystal's Hall coefficient can lie far from this mean."]}, "run_times": ["r²SCAN relaxation of the crystal, with a search for lower electronic states, in our DFT code (18 atoms): 442 s on 32 vCPUs (Intel Xeon).", "r²SCAN Fermi sheets at 295 K, with their orbits in a magnetic field, in our DFT code, in which at least one calculation stopped for want of memory: 131 s on 16 vCPUs (AMD EPYC).", "r²SCAN Fermi sheets at 295 K, with their orbits in a magnetic field, in our DFT code (18 atoms): 63 s on 16 vCPUs (AMD EPYC).", "r²SCAN Fermi sheets at 0 K, with their orbits in a magnetic field, in our DFT code, 2 runs (18 atoms): 92 to 98 s each on 16 vCPUs (AMD EPYC, Intel Xeon).", "PBEsol Fermi sheets at 295 K, with their orbits in a magnetic field, in our DFT code, in which at least one calculation stopped for want of memory: 123 s on 16 vCPUs (AMD EPYC).", "PBEsol Fermi sheets at 295 K, with their orbits in a magnetic field, in our DFT code (18 atoms): 109 s on 16 vCPUs (Intel Xeon).", "LAK Fermi sheets at 295 K, with their orbits in a magnetic field, in our DFT code, in which at least one calculation stopped for want of memory: 219 s on 16 vCPUs (Intel Xeon).", "LAK Fermi sheets at 295 K, with their orbits in a magnetic field, in our DFT code (18 atoms): 66 s on 16 vCPUs (AMD EPYC 9R45).", "LAK Fermi sheets at 0 K, with their orbits in a magnetic field, in our DFT code (18 atoms): 110 s on 16 vCPUs (Intel Xeon).", "HSE06 Fermi sheets at 295 K, with their orbits in a magnetic field, in our DFT code (18 atoms): 1,253 s on 16 vCPUs (Intel Xeon).", "HSE06 Fermi sheets at 0 K, with their orbits in a magnetic field, in our DFT code (18 atoms): 333 s on 16 vCPUs (Intel Xeon).", "r²SCAN with spin–orbit coupling Fermi sheets at 295 K, with their orbits in a magnetic field, in our DFT code, in which at least one calculation stopped for want of memory: 3,196 s on 16 vCPUs (Intel Xeon).", "r²SCAN with spin–orbit coupling Fermi sheets at 295 K, with their orbits in a magnetic field, in our DFT code (18 atoms): 243 s on 16 vCPUs (AMD EPYC).", "r²SCAN with spin–orbit coupling Fermi sheets at 0 K, with their orbits in a magnetic field, in our DFT code (18 atoms): 327 s on 16 vCPUs (AMD EPYC).", "r²SCAN Fermi sheets at 295 K, for the sum over their triangles, in our DFT code (18 atoms): 303 s on 16 vCPUs (Intel Xeon).", "PBEsol Fermi sheets at 295 K, for the sum over their triangles, in our DFT code (18 atoms): 214 s on 16 vCPUs (AMD EPYC).", "LAK Fermi sheets at 295 K, for the sum over their triangles, in our DFT code (18 atoms): 201 s on 16 vCPUs (AMD EPYC).", "r²SCAN with spin–orbit coupling Fermi sheets at 295 K, for the sum over their triangles, in our DFT code, in which at least one calculation stopped for want of memory: 304 s on 16 vCPUs (AMD EPYC).", "r²SCAN with spin–orbit coupling Fermi sheets at 295 K, for the sum over their triangles, in our DFT code (18 atoms): 1,493 s on 32 vCPUs (Intel Xeon)."]}